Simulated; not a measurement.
{"series": "MoO2Cl2* + BH2* → MoO2Cl* + BH2Cl*, on the clean faces of conductors", "what_changes": "the face", "about": "These values are gathered from the members' own records, and the series may have further members that aren't given here. A pair of members is compared in the methods that have both. The methods disagree on it if two put it in opposite orders, each by more than any stated margin, and it's otherwise too close to tell if one is within that margin. Signs are counted likewise. A percentage is null where the mean size is within the margin. Agreement between methods doesn't show that they're right.", "quantities": [{"quantity": "the reaction's energy, in eV", "methods_and_checks": ["Plane-wave PAW DFT. rev-vdW-DF2 made the structures and vibrations, from starts that learned potentials proposed, and r²SCAN+rVV10, optB88-vdW and RPBE are single points on those structures. optB88-vdW is close kin to rev-vdW-DF2, so their agreement shows little, and RPBE has no dispersion, so it binds large fragments too weakly. A star marks what is adsorbed. Each fragment is alone in its cell on a clean face, where a film that grows is crowded and rough. Energies are electronic, with no zero-point energy unless they say so. Against 9 binding energies of H, O and small molecules on Ru, Rh and Ir, derived from measurements, the mean absolute error was 0.33 eV (29% of the mean size) in rev-vdW-DF2, 0.49 (43%) in r²SCAN+rVV10, 0.33 (29%) in optB88-vdW and 0.29 (25%) in RPBE. In rev-vdW-DF2, all of them were too strong. RPBE's error is mostly that of NH₃ and two alkanes, which it binds too weakly or not at all. In rev-vdW-DF2, 7 differences between them of over 0.2 eV (0.61 on average) were 25% off, and 100% had the right sign. So rev-vdW-DF2 missed our pass mark (0.2 eV and 25%, with differences under 50% off and 85% right in sign). Trends between faces are barely tested. No measured case had a halogen, a precursor or a large ligand, or was on Mo or a compound. In all 26 whole reactions that were checked against tabulated enthalpies (of metal halides, carbonyls and RuO₄), all four methods put the way from the gaseous precursor to the film too far uphill, by a mean 1.6 to 1.9 eV a molecule (47% to 57% of the mean size). Their spread doesn't show this error, and how it's shared among the steps is unknown."], "members": [{"member": "Mo(110)", "rev-vdW-DF2": 0.54, "r²SCAN+rVV10": 0.63, "optB88-vdW": 0.51, "RPBE": 0.35}, {"member": "Mo(111)", "rev-vdW-DF2": 0.5, "r²SCAN+rVV10": 0.59, "optB88-vdW": 0.37, "RPBE": 0.31}, {"member": "Mo(321)", "rev-vdW-DF2": 0.88, "r²SCAN+rVV10": 1.01, "optB88-vdW": 0.84, "RPBE": 0.75}], "agreement": {"margin": 0.05, "all methods but RPBE": {"on_each_member's_sign": {"agree": 3, "disagree": 0}, "on_each_pair's_order": {"agree": 2, "disagree": 0, "too_close_to_tell": 1}}, "all methods": {"on_each_member's_sign": {"agree": 3, "disagree": 0}, "on_each_pair's_order": {"agree": 2, "disagree": 0, "too_close_to_tell": 1}}, "r²SCAN+rVV10 against rev-vdW-DF2": {"on_each_member's_sign": {"agree": 3, "disagree": 0}, "on_each_pair's_order": {"agree": 2, "disagree": 0, "too_close_to_tell": 1}, "mean_difference": 0.103, "mean_absolute_difference_as_percent_of_the_mean_size": 16.1, "mean_absolute_difference_in_changes_between_members_as_percent_of_their_mean_size": 10.5}, "optB88-vdW against rev-vdW-DF2": {"on_each_member's_sign": {"agree": 3, "disagree": 0}, "on_each_pair's_order": {"agree": 2, "disagree": 0, "too_close_to_tell": 1}, "mean_difference": -0.0667, "mean_absolute_difference_as_percent_of_the_mean_size": 10.4, "mean_absolute_difference_in_changes_between_members_as_percent_of_their_mean_size": 26.3}, "RPBE against rev-vdW-DF2": {"on_each_member's_sign": {"agree": 3, "disagree": 0}, "on_each_pair's_order": {"agree": 2, "disagree": 0, "too_close_to_tell": 1}, "mean_difference": -0.17, "mean_absolute_difference_as_percent_of_the_mean_size": 26.6, "mean_absolute_difference_in_changes_between_members_as_percent_of_their_mean_size": 15.8}}}, {"quantity": "the barrier, as the rise from the reactants to the highest of them, the top and the products, in eV", "methods_and_checks": ["Plane-wave PAW DFT. rev-vdW-DF2 made the structures and vibrations, from starts that learned potentials proposed, and r²SCAN+rVV10, optB88-vdW and RPBE are single points on those structures. optB88-vdW is close kin to rev-vdW-DF2, so their agreement shows little, and RPBE has no dispersion, so it binds large fragments too weakly. A star marks what is adsorbed. Each fragment is alone in its cell on a clean face, where a film that grows is crowded and rough. Energies are electronic, with no zero-point energy unless they say so. Against 15 barriers of small molecules on Ru, Rh, Ir and NiAl, derived from measurements (three are those of functionals that match molecular beams, one of them RPBE), the mean absolute error was 0.41 eV (46% of the mean size) in rev-vdW-DF2, 0.50 (55%) in r²SCAN+rVV10, 0.35 (39%) in optB88-vdW and 0.16 (18%) in RPBE. On average rev-vdW-DF2 put the 7 from the gas 0.56 eV (77%) too low, the 5 splittings on the surface 0.29 eV (31%) too low and the 3 recombinations 0.28 eV (22%) too high. In rev-vdW-DF2, 29 differences between them of over 0.2 eV (0.87 on average) were 58% off, and 86% had the right sign. So rev-vdW-DF2 missed our pass mark (0.2 eV and 25%, with differences under 50% off and 85% right in sign). RPBE met it. Trends between faces are barely tested. No measured case had a halogen, a precursor or a large ligand, or was on Mo or a silicide. In all 26 whole reactions that were checked against tabulated enthalpies (of metal halides, carbonyls and RuO₄), all four methods put the way from the gaseous precursor to the film too far uphill, by a mean 1.6 to 1.9 eV a molecule (47% to 57% of the mean size). Their spread doesn't show this error, and how it's shared among the steps is unknown."], "members": [{"member": "Mo(110)", "note": "In DFT a rough band between a minimum of the reactants and one of the products showed no saddle above both, so the top is the highest minimum on it.", "rev-vdW-DF2": 1.08, "r²SCAN+rVV10": 1.2, "optB88-vdW": 1.05, "RPBE": 0.97}, {"member": "Mo(111)", "note": "The saddle's mode hardly changes the reacting Mo–Cl or Cl–B distance, so it's mainly another motion, such as a turn, a slide or an approach to the slab. On a rigid slab the saddle has no imaginary mode, so its lowest one is left out of the rates. ", "rev-vdW-DF2": 1.61, "r²SCAN+rVV10": 1.76, "optB88-vdW": 1.61, "RPBE": 1.51}, {"member": "Mo(321)", "note": "On the lowest proposed path DFT couldn't converge this step's saddle, so the barrier is only an estimate, which may be too high or too low. Further bonds part past its top. ", "rev-vdW-DF2": 1.56, "r²SCAN+rVV10": 1.72, "optB88-vdW": 1.53, "RPBE": 1.56}], "agreement": {"margin": 0.05, "all methods but RPBE": {"on_each_member's_sign": {"agree": 3, "disagree": 0}, "on_each_pair's_order": {"agree": 2, "disagree": 0, "too_close_to_tell": 1}}, "all methods": {"on_each_member's_sign": {"agree": 3, "disagree": 0}, "on_each_pair's_order": {"agree": 2, "disagree": 0, "too_close_to_tell": 1}}, "r²SCAN+rVV10 against rev-vdW-DF2": {"on_each_member's_sign": {"agree": 3, "disagree": 0}, "on_each_pair's_order": {"agree": 2, "disagree": 0, "too_close_to_tell": 1}, "mean_difference": 0.143, "mean_absolute_difference_as_percent_of_the_mean_size": 10.1, "mean_absolute_difference_in_changes_between_members_as_percent_of_their_mean_size": 7.5}, "optB88-vdW against rev-vdW-DF2": {"on_each_member's_sign": {"agree": 3, "disagree": 0}, "on_each_pair's_order": {"agree": 2, "disagree": 0, "too_close_to_tell": 1}, "mean_difference": -0.02, "mean_absolute_difference_as_percent_of_the_mean_size": 1.4, "mean_absolute_difference_in_changes_between_members_as_percent_of_their_mean_size": 5.7}, "RPBE against rev-vdW-DF2": {"on_each_member's_sign": {"agree": 3, "disagree": 0}, "on_each_pair's_order": {"agree": 2, "disagree": 0, "too_close_to_tell": 1}, "mean_difference": -0.07, "mean_absolute_difference_as_percent_of_the_mean_size": 4.9, "mean_absolute_difference_in_changes_between_members_as_percent_of_their_mean_size": 20.8}}}]}